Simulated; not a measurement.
{"material": "amorphous SiO₂/largely crystalline HfO₂ with an oxide layer of 75% Dy and 25% Sm", "family": "dipole layers between amorphous silica and largely crystalline hafnia", "design": {"dopant": "Dy", "codopant": "Sm", "share": 25}, "added_cations_1e14_per_cm2": {"Dy": 5.44, "Sm": 1.81}, "method": "Learned potentials made this structure. NEP89 quenched the two films, and PET-MAD relaxed them, and then, with every mass set to 25 u, melted the middle of the stack at 5000 K, held it at 3200 K for 4.5 ps, cooled it to 1400 K in 9 ps and then to 100 K, and relaxed it. r²SCAN in our DFT code at 500 eV (PAW, Γ point, dipole correction) then relaxed it for up to 12 steps, towards 0.12 eV/Å. Atoms tagged 0 stayed where the potentials put them, and those tagged 2 moved as one body. The undoped stacks' and crystalline oxides' values were calculated beforehand in our DFT code, with the same PAW files. A threshold shift is the vacuum step of a blank, which is the same stack with a layer of HfO₂, less this stack's. The learned potential is poor for open 4f shells, so it melted Y in place of Dy, and only the DFT relaxation tells the two apart. There Dy is trivalent, with its 4f electrons held in the core, so their levels are left out of the gap. The learned potential is poor for open 4f shells, so it melted Y in place of Sm, and only the DFT relaxation tells the two apart. There Sm is trivalent, with its 4f electrons held in the core, so their levels are left out of the gap.", "check_against_measurements": "This method missed its check: for six elements, differences between mean shifts were 0.32 V off, where 0.25 was allowed and predicting no change gives 0.44. That supports a large change's direction, and not its size. The other quantities are unchecked. Measured with Dy alone, in other stacks: about −0.25 V from a 1 nm cap, of which an unknown share reached the interface (Van Elshocht et al., Journal of Vacuum Science and Technology B 27, 209, 2009). No measured shift was compared for Sm.", "limits": "There is no silicon channel, gate metal or fixed charge, and the layer was put at the interface by hand. The potentials have no explicit long-range electrostatics. PET-MAD's energies favour large dipoles more than r²SCAN's do, so it probably exaggerates differences between layers. The slab's free faces can set its gap. The melt's height is fixed by an assumed volume for each oxide, which the added thickness mostly repeats.", "note": "This is one small glass. Its step scatters from glass to glass by 0.6 to 1.2 V, depending on the layer, so only the mean of many is a prediction. A state's shares are as our DFT code divides it among the atoms, and another division would give other shares.", "caution": "Some of these results are doubtful; see the notes after them.", "zero_of_the_shifts": "The blank only adds HfO₂ to HfO₂, which should shift nothing, yet its vacuum step lies 0.26 ± 0.05 V from that of the stack with no layer, for an unknown cause. So the zero of these shifts is unsure by about that much, and those from the blank were mostly more negative than the measured ones.", "threshold_shift_of_all_cells_V": {"mean": -0.396, "standard_error": 0.062, "cells": 128, "mean_from_the_stack_with_no_layer": -0.131}, "r2SCAN": {"vacuum_step_hafnia_less_silica_eV": -1.813, "slab_gap_eV": 3.716, "highest_filled_state_shares": {"O": 0.95, "Si": 0.03, "Hf": 0.0, "Dy": 0.02, "Sm": 0.0}, "lowest_empty_state_shares": {"O": 0.44, "Si": 0.0, "Hf": 0.53, "Dy": 0.0, "Sm": 0.02}, "threshold_shift_V": 0.138, "largest_force_left_eV_per_angstrom": 0.115, "dopants": {"Dy": {"effective_coordination_number": 5.42, "oxygen_bond_angstrom": 2.281, "share_of_its_oxygens_on_Si": 0.56, "share_of_its_oxygens_on_Hf": 0.67}, "Sm": {"effective_coordination_number": 5.81, "oxygen_bond_angstrom": 2.368, "share_of_its_oxygens_on_Si": 0.31, "share_of_its_oxygens_on_Hf": 0.85}}, "Si_O_Si_bridges": 39, "oxygens_on_one_Si": 18, "O_O_bonds": 0}, "structure_from_the_learned_potentials": {"cell_angstrom": [10.5, 10.5, 30.0], "elements": "O O O Si O O O Si Si Si O O O O Si O O O O O O O O O O Si Si O O O Si Si O Si O O Si O O O Si Si Si O Si O O Si O O O O O O O O Si O Si O O Si Si O Si O Si Si O Si O O O Hf O O Hf O O Hf O O O Hf O O Hf Hf Hf O O Hf Hf O O O Hf Hf O O O O O O O Hf O Hf Hf Hf O O O O O O O Hf O O Hf O O Hf O Hf O O O Hf Hf O Hf O O O O O O O O Hf Hf O O O O Dy O Dy Dy Dy Dy O O Sm Dy O O O Sm O O O", "tags": "10011101101011011000001010011010111000100000101001110010001011000011011122122111111212222111221121222212211112121222111122112111111121211222212111111111111111111111", "positions_angstrom": [[9.203, 1.658, 10.817], [8.244, 7.063, 5.485], [1.873, 1.411, 7.305], [10.209, 4.567, 17.357], [7.759, 2.335, 19.974], [2.189, 5.887, 10.363], [1.326, 9.439, 7.574], [6.571, 4.856, 10.967], [10.031, 2.746, 9.946], [7.905, 9.722, 8.781], [7.254, 0.98, 12.428], [9.821, 8.393, 6.764], [7.35, 5.692, 9.775], [1.744, 4.916, 12.606], [4.308, 3.884, 6.694], [0.936, 3.281, 10.607], [7.099, 9.745, 14.529], [9.495, 9.501, 9.11], [7.973, 9.884, 5.57], [5.726, 4.216, 5.97], [7.394, 2.097, 5.838], [3.8, 10.243, 7.799], [9.661, 9.605, 14.993], [7.485, 3.846, 7.887], [5.367, 5.901, 11.311], [7.238, 3.66, 6.274], [0.405, 1.994, 7.054], [1.732, 8.74, 15.428], [7.376, 4.515, 12.314], [1.698, 5.361, 8.041], [2.753, 8.876, 11.558], [2.68, 9.256, 8.422], [3.445, 3.744, 10.909], [1.995, 4.43, 11.072], [9.279, 4.154, 9.779], [7.784, 0.582, 7.9], [1.443, 4.853, 6.51], [3.001, 4.612, 6.0], [5.222, 1.035, 14.262], [8.394, 4.509, 5.496], [8.338, 4.94, 8.745], [3.43, 1.327, 7.694], [1.965, 6.646, 8.98], [0.536, 7.417, 9.037], [5.252, 7.295, 12.103], [4.382, 4.26, 8.298], [5.881, 3.509, 10.316], [0.031, 8.687, 8.166], [7.431, 8.528, 7.742], [2.33, 9.4, 10.039], [2.756, 10.126, 12.532], [4.269, 8.287, 11.314], [0.649, 3.451, 6.417], [0.347, 5.81, 5.707], [7.327, 10.134, 10.221], [4.195, 2.248, 6.607], [9.213, 5.822, 6.022], [9.158, 5.789, 7.649], [6.816, 0.769, 13.953], [9.852, 1.128, 6.174], [1.893, 7.67, 12.337], [0.541, 9.741, 15.799], [8.248, 0.815, 6.346], [3.086, 7.684, 8.361], [8.273, 8.459, 6.327], [10.147, 2.132, 8.449], [1.331, 6.417, 13.266], [4.404, 3.337, 9.66], [3.798, 1.894, 9.166], [8.322, 0.363, 11.348], [10.242, 6.576, 13.439], [6.009, 4.083, 15.328], [9.198, 1.255, 22.239], [5.274, 10.092, 22.94], [5.079, 2.572, 20.466], [4.001, 2.949, 24.137], [5.474, 6.412, 22.627], [9.568, 8.125, 21.797], [1.477, 6.549, 20.666], [4.504, 4.231, 19.25], [3.113, 5.726, 18.928], [6.639, 8.438, 16.777], [2.373, 8.309, 18.468], [2.894, 7.975, 23.883], [6.328, 0.86, 17.15], [1.106, 4.625, 22.444], [5.368, 2.879, 22.597], [7.828, 1.212, 23.775], [0.436, 6.621, 22.427], [3.387, 2.865, 15.124], [0.53, 2.796, 20.675], [5.93, 7.951, 14.801], [2.654, 4.628, 23.746], [3.455, 9.93, 24.332], [9.02, 4.209, 21.94], [7.28, 7.032, 21.568], [0.036, 2.823, 22.704], [6.419, 0.814, 20.035], [6.073, 8.361, 23.429], [6.922, 6.2, 24.124], [3.86, 4.532, 22.101], [6.388, 4.598, 22.22], [7.39, 9.834, 19.002], [8.788, 9.733, 23.737], [1.2, 8.57, 22.974], [1.134, 9.811, 18.951], [4.125, 3.167, 17.564], [3.409, 7.476, 20.071], [9.603, 1.913, 19.496], [8.049, 7.834, 23.298], [0.739, 5.751, 17.86], [9.197, 2.882, 24.256], [9.766, 4.124, 18.947], [1.523, 2.958, 24.309], [1.624, 6.384, 24.188], [1.178, 0.966, 22.768], [6.033, 9.577, 21.105], [6.716, 8.043, 19.818], [4.644, 6.279, 16.184], [5.117, 6.353, 20.467], [10.285, 10.062, 22.175], [3.928, 8.002, 22.225], [2.374, 9.957, 20.566], [5.354, 2.25, 15.977], [6.212, 0.269, 24.515], [2.322, 2.203, 16.725], [1.863, 1.096, 18.536], [2.696, 3.311, 19.736], [4.604, 0.43, 19.178], [1.298, 4.728, 19.725], [5.077, 9.759, 17.405], [10.134, 10.445, 20.171], [7.96, 4.526, 23.622], [4.91, 8.274, 18.872], [6.491, 1.151, 22.21], [7.384, 6.545, 14.881], [1.277, 0.728, 15.655], [6.722, 2.965, 24.105], [9.352, 6.258, 23.634], [3.878, 1.153, 22.261], [4.079, 6.24, 24.146], [3.173, 1.317, 20.196], [2.753, 1.348, 23.908], [6.34, 4.438, 18.558], [8.924, 4.799, 16.428], [7.786, 6.654, 18.89], [0.786, 3.446, 16.872], [8.828, 8.25, 13.402], [9.229, 9.747, 12.018], [2.55, 7.025, 16.665], [3.172, 10.425, 14.549], [7.955, 4.29, 14.337], [6.827, 5.947, 16.994], [3.833, 0.741, 16.597], [9.392, 1.372, 17.7], [7.767, 4.825, 20.175], [8.262, 10.29, 16.745], [7.49, 1.908, 14.922], [6.606, 7.987, 12.682], [2.107, 6.128, 14.706], [4.034, 4.963, 14.49], [4.585, 6.906, 13.559], [10.497, 9.424, 17.32], [4.346, 8.921, 15.681]]}, "structure_after_r2SCAN": {"cell_angstrom": [10.5, 10.5, 30.0], "elements": "O O O Si O O O Si Si Si O O O O Si O O O O O O O O O O Si Si O O O Si Si O Si O O Si O O O Si Si Si O Si O O Si O O O O O O O O Si O Si O O Si Si O Si O Si Si O Si O O O Hf O O Hf O O Hf O O O Hf O O Hf Hf Hf O O Hf Hf O O O Hf Hf O O O O O O O Hf O Hf Hf Hf O O O O O O O Hf O O Hf O O Hf O Hf O O O Hf Hf O Hf O O O O O O O O Hf Hf O O O O Dy O Dy Dy Dy Dy O O Sm Dy O O O Sm O O O", "tags": "10011101101011011000001010011010111000100000101001110010001011000011011122122111111212222111221121222212211112121222111122112111111121211222212111111111111111111111", "positions_angstrom": [[9.179, 1.72, 10.774], [8.244, 7.063, 5.485], [1.873, 1.411, 7.305], [10.248, 5.009, 17.248], [7.774, 2.826, 19.882], [2.197, 5.899, 10.359], [1.326, 9.439, 7.574], [6.588, 4.876, 11.011], [10.044, 2.781, 9.936], [7.905, 9.722, 8.781], [7.146, 1.164, 12.27], [9.821, 8.393, 6.764], [7.326, 5.69, 9.78], [1.842, 5.063, 12.624], [4.308, 3.884, 6.694], [0.919, 3.32, 10.681], [7.016, 10.069, 14.423], [9.495, 9.501, 9.11], [7.973, 9.884, 5.57], [5.726, 4.216, 5.97], [7.394, 2.097, 5.838], [3.8, 10.243, 7.799], [9.597, 9.861, 14.916], [7.485, 3.846, 7.887], [5.417, 5.905, 11.554], [7.238, 3.66, 6.274], [0.405, 1.994, 7.054], [1.695, 9.107, 15.304], [7.485, 4.543, 12.296], [1.698, 5.361, 8.041], [2.864, 8.931, 11.467], [2.68, 9.256, 8.422], [3.436, 3.759, 10.913], [2.002, 4.468, 11.096], [9.323, 4.205, 9.762], [7.784, 0.582, 7.9], [1.443, 4.853, 6.51], [3.001, 4.612, 6.0], [5.202, 1.413, 14.142], [8.394, 4.509, 5.496], [8.338, 4.94, 8.745], [3.43, 1.327, 7.694], [1.965, 6.646, 8.98], [0.536, 7.417, 9.037], [5.308, 7.473, 12.011], [4.382, 4.26, 8.298], [5.858, 3.55, 10.362], [0.031, 8.687, 8.166], [7.431, 8.528, 7.742], [2.318, 9.477, 10.013], [3.064, 10.145, 12.459], [4.305, 8.251, 11.034], [0.649, 3.451, 6.417], [0.347, 5.81, 5.707], [7.306, 10.152, 10.201], [4.195, 2.248, 6.607], [9.213, 5.822, 6.022], [9.158, 5.789, 7.649], [6.783, 1.077, 13.82], [9.852, 1.128, 6.174], [1.918, 7.796, 12.227], [0.487, 10.081, 15.683], [8.248, 0.815, 6.346], [3.086, 7.684, 8.361], [8.273, 8.459, 6.327], [10.147, 2.132, 8.449], [1.343, 6.6, 13.2], [4.399, 3.342, 9.665], [3.798, 1.894, 9.166], [8.26, 0.462, 11.303], [10.255, 6.719, 13.347], [5.992, 4.376, 15.177], [9.155, 1.825, 22.182], [5.231, 10.661, 22.882], [5.065, 3.119, 20.363], [3.957, 3.519, 24.08], [5.43, 6.982, 22.57], [9.537, 8.706, 21.734], [1.435, 7.087, 20.592], [4.445, 4.618, 18.981], [3.169, 6.206, 18.928], [6.612, 8.852, 16.686], [2.306, 8.743, 18.345], [2.851, 8.544, 23.826], [6.291, 1.297, 16.956], [1.063, 5.195, 22.387], [5.324, 3.449, 22.54], [7.784, 1.782, 23.718], [0.393, 7.191, 22.37], [3.299, 3.131, 14.945], [0.51, 3.333, 20.623], [5.88, 8.301, 14.709], [2.61, 5.198, 23.689], [3.412, 10.499, 24.275], [9.005, 4.778, 21.908], [7.28, 7.584, 21.523], [-0.008, 3.393, 22.647], [6.402, 1.342, 19.961], [6.03, 8.93, 23.371], [6.879, 6.769, 24.067], [3.817, 5.102, 22.044], [6.345, 5.167, 22.163], [7.273, 10.352, 18.865], [8.745, 10.303, 23.68], [1.156, 9.139, 22.917], [1.096, 10.252, 18.855], [4.03, 3.588, 17.348], [3.356, 8.028, 20.002], [9.611, 2.425, 19.374], [8.006, 8.403, 23.241], [0.852, 6.123, 17.755], [9.153, 3.452, 24.199], [9.807, 4.586, 18.835], [1.48, 3.528, 24.252], [1.581, 6.953, 24.131], [1.135, 1.536, 22.711], [6.033, 10.138, 21.05], [6.647, 8.556, 19.782], [4.756, 6.69, 16.002], [5.142, 7.055, 20.454], [10.242, 10.632, 22.118], [3.884, 8.572, 22.168], [2.422, 10.386, 20.429], [5.249, 2.613, 15.84], [6.168, 0.839, 24.457], [2.201, 2.559, 16.536], [1.813, 1.549, 18.434], [2.66, 3.756, 19.598], [4.604, 0.992, 19.061], [1.305, 5.227, 19.681], [5.063, 10.202, 17.313], [10.151, 10.982, 20.107], [7.917, 5.095, 23.565], [4.842, 8.817, 18.798], [6.448, 1.72, 22.153], [7.384, 6.936, 14.769], [1.196, 1.078, 15.475], [6.678, 3.534, 24.048], [9.309, 6.828, 23.577], [3.834, 1.722, 22.204], [4.036, 6.81, 24.089], [3.145, 1.786, 20.099], [2.71, 1.918, 23.85], [6.286, 4.957, 18.406], [8.924, 5.29, 16.38], [7.764, 7.216, 18.827], [0.706, 3.843, 16.65], [8.818, 8.385, 13.396], [9.19, 9.914, 12.038], [2.709, 7.498, 16.494], [3.146, 10.787, 14.425], [7.982, 4.473, 14.346], [6.91, 6.472, 16.905], [3.756, 1.112, 16.51], [9.33, 1.829, 17.604], [7.706, 5.353, 20.117], [8.224, 10.731, 16.609], [7.583, 2.186, 14.73], [6.646, 8.2, 12.532], [2.133, 6.441, 14.642], [4.052, 5.254, 14.19], [4.521, 7.362, 13.448], [10.46, 9.891, 17.226], [4.281, 9.283, 15.632]]}, "notes_on_the_results": {"known_limit": "Where our DFT code holds a lanthanide's 4f shell in the core, it uses pslibrary's PAW files with an added f projector. That projector was set by agreement with VASP, so a repeat in VASP isn't wholly independent. "}, "run_times": ["melt and quench of 2 cells with the learned potential PET-MAD, 64 runs (164 atoms): 2,102 to 5,793 s each on 4 vCPUs (AMD EPYC, Intel Xeon).", "r²SCAN relaxation in our DFT code, 128 runs (164 atoms): 162 to 1,256 s each on 16 vCPUs (AMD EPYC, Intel Xeon).", "HSE06 single point in our DFT code, 4 runs (164 atoms): 432 to 1,277 s each on 16 vCPUs (AMD EPYC, Intel Xeon)."]}